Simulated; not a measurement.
{"formula": "Li2BaPaF8", "space_group": "I-4", "property": "effective masses", "method": {"name": "r²SCAN without spin–orbit coupling or phonons, as the bare bands' conductivity masses, averaged over each edge's carriers at 300 K", "program": "The DFT code and BoltzTraP2 26.3.1"}, "notes": ["A carrier's mass is the harmonic mean over directions.", "The distance to the next band is the least at one k-point, among the states within 0.1 eV of the edge.", "A density-of-states mass is that of one band with both spins which would hold as many carriers.", "The moments are held in their order, which a real crystal may have lost at 300 K. Another order, even of nearly the same energy, can halve or double a heavy mass.", "Values are capped at 50 mₑ. A heavier mass is only rough, and the interpolation's noise can make it far too light.", "In reality an actinide's 5f bands are much changed by spin–orbit coupling and by correlation, which are left out, so the figures for any edge that is made of them are only a rough guide.", "The remaining notes are on the crystal's structure and ground state.", "Few compounds of Pa have been made, so a missing competing phase is likelier than usual.", "A partly filled 5f shell has several states in r²SCAN, and a calculation can end in one that is up to 0.1 eV per atom above the lowest, with another gap and another ranking of the magnetic orders.", "r²SCAN puts the filled 5f levels of protactinium too high and the empty ones too low, so the real gap may be much wider than r²SCAN's, as it was by 1.5 to 2 eV in our tests of three dioxides.", "With spin–orbit coupling a gap in r²SCAN is usually too narrow, so it needn't be nearer the real one than the gap without.", "r²SCAN can choose the wrong magnetic order, or give one to a crystal that really has none."], "caution": "Some of these results are doubtful; see the notes after them.", "values": {"electron_mass_mₑ": "over 50", "electron_masses_by_direction_mₑ": {"in the ab plane": "over 50", "along c": "over 50"}, "electron_density_of_states_mass_mₑ": 25, "effective_density_of_conduction_states_at_300_K_per_cm3": 3.1e+21, "conduction_bottom_at": "Γ", "distance_to_the_next_conduction_band_of_its_spin_eV": 0.15, "distance_to_the_conduction_bottom_of_the_other_spin_eV": 0.66, "hole_mass_mₑ": "over 50", "hole_masses_by_direction_mₑ": {"in the ab plane": "over 50", "along c": "over 50"}, "hole_density_of_states_mass_mₑ": 25, "effective_density_of_valence_states_at_300_K_per_cm3": 3.2e+21, "valence_top_at": "Γ", "distance_to_the_next_valence_band_of_its_spin_eV": "over 3", "distance_to_the_valence_top_of_the_other_spin_eV": "over 3"}, "structure": {"cell": {"a": 5.344, "c": 11.997}, "sites": [["Li", "2a", 0, 0, 0], ["Li", "2c", 0, 0.5, 0.25], ["Ba", "2b", 0, 0, 0.5], ["Pa", "2d", 0, 0.5, 0.75], ["F", "8g", 0.1178, 0.2705, 0.9105], ["F", "8g", 0.162, 0.7817, 0.3115]], "relaxed_in": "r²SCAN", "starting_structure": "a calculated one from the Alexandria database"}, "ground_state": {"method": "r²SCAN", "program": "dft", "energy_above_hull_meV_per_atom": 24, "magnetic_order": "ferromagnetic", "kind_of_order_is_decided_in_this_method": false}, "notes_on_the_results": {"notes": ["Electrons, whose edge lies at Γ: 820 mₑ in the ab plane and 260 along c, with a harmonic mean of 480. Their density-of-states mass, that of one band with both spins which would hold as many carriers as all their valleys do, is 24.7 mₑ. At the edge's own wavevector, the next band of its spin lies 0.20 eV higher. Among the states within 0.1 eV of the edge, that vertical distance falls to about 0.15 eV. The other spin's edge lies about 0.66 eV higher.", "Holes, whose edge lies at Γ: 610 mₑ in the ab plane and 830 along c, with a harmonic mean of 670. Their density-of-states mass, that of one band with both spins which would hold as many carriers as all their valleys do, is 25.5 mₑ. At the edge's own wavevector, the next band of its spin lies 5.21 eV lower. Among the states within 0.1 eV of the edge, that vertical distance is no smaller. The other spin's edge lies about 5.21 eV lower.", "The gap of these bands, 1.03 eV, is well under HSE06's, 3.36, so their edges may be other states than the real ones, or have other shapes.", "The remaining notes are on the crystal's structure and ground state.", "The ground state's moments on protactinium are the spins alone, without the orbital moments that spin–orbit coupling brings. The real moments on protactinium, and their order, may be quite different, or they may vanish.", "The magnetic order is undecided, since the lowest states are too close to rank with confidence."], "on_the_method": {"known_error": "We have no test on magnets or on bands as narrow as its electrons' and holes', whose masses depend strongly on the functional, and whose real carriers often hop as small polarons."}}, "run_times": {"this_property": ["r²SCAN single point with band energies, 4 runs (12 atoms, 256 k-points, spin-polarised): from 8 s (bands at 24 k-points) to 71 s (bands at 320 k-points) on 16 vCPUs, summing to 2.8 min.", "BoltzTraP2, band interpolation and Boltzmann transport (12 atoms, 4 bands, 49 irreducible k-points): 5 s on 4 vCPUs (Intel Xeon).", "Together these used 45 vCPU-minutes."]}}